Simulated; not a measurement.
{"formula": "MgPtO2", "space_group": "Cmmm", "property": "Bader charges", "method": {"name": "r²SCAN, with Bader's analysis of the density", "program": "our DFT code", "known_error": "In our tests on over 100 crystals, our DFT code's and VASP's mean charges of an element differed by 0.01 e in the median, and by about 0.3 e at most, in perchlorates, where our DFT code's match a calculation with all the electrons."}, "notes": ["Sites are numbered by element in the order of the structure's list, and are given only where an element's atoms differ by 0.05 e or more.", "A Bader charge is not an oxidation state: in a salt it's usually smaller, and in an alloy it also counts how the atoms share the space.", "Our own script averages the atoms' charges, and gives any maximum of the density on a bond between two like atoms of a non-metal or metalloid to those atoms.", "Electrons between the atoms, as in an electride, count as an atom's unless the density has a maximum there.", "The values leave out spin–orbit coupling.", "The remaining notes are on the crystal's structure and ground state.", "Without a U, r²SCAN can turn an insulating oxide or halide with moments into a metal.", "r²SCAN can give a metal moments that are too large, or that the real one lacks, and can choose the wrong order."], "caution": "The crystal's structure or ground state is in some doubt; see the notes after the results.", "structure": {"cell": {"a": 5.37, "b": 11.273, "c": 2.966}, "sites": [["Mg", "4e", 0.25, 0.25, 0], ["Pt", "2c", 0.5, 0, 0.5], ["Pt", "2d", 0, 0, 0.5], ["O", "4i", 0, 0.1176, 0], ["O", "4j", 0, 0.3186, 0.5]], "relaxed_in": "r²SCAN", "starting_structure": "a calculated one from the Alexandria database"}, "values": {"mean_charges_e": {"Mg": 1.75, "Pt": 0.81, "O": -1.28}, "charges_of_unlike_sites_e": {"Pt1": 0.51, "Pt2": 1.1, "O1": -1.16, "O2": -1.4}, "mean_basin_volumes_Å3": {"Mg": 4.6, "Pt": 16.2, "O": 12.0}}, "ground_state": {"method": "r²SCAN", "program": "our DFT code", "energy_above_hull_meV_per_atom": 89, "magnetic_order": "ferromagnetic", "kind_of_order_is_decided_in_this_method": false}, "notes_on_the_results": {"notes": ["The remaining notes are on the crystal's structure and ground state.", "The moments vanish in a run with spin–orbit coupling, so the magnetic order that is given may exist only without it."]}, "run_times": {"this_property": ["Our DFT code, r²SCAN single point with Bader charges (8 atoms, 1,120 k-points, spin-polarised): 27 s on 16 vCPUs (AMD EPYC)."]}}